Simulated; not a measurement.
{"formula": "CuInTeO6", "space_group": "P4_2nm", "property": "refractive index and optical absorption", "method": {"name": "r²SCAN by independent particles, moved to HSE06's gap, without excitons, local fields, phonons or spin–orbit coupling", "program": "dft", "known_error": "We have no test on magnets, and in our tests on 54 other crystals with direct gaps over 1.2 eV, it missed the refractive index measured below the gap by 3% on average."}, "notes": ["The onsets share the error of HSE06's gap. In our tests on nine magnetic oxides of copper, HSE06's gap was always wider than the measured one, by 1.4 eV on average.", "The remaining notes are on the crystal's structure and ground state.", "r²SCAN can choose the wrong magnetic order, or give one to a crystal that really has none."], "caution": "Some of these results are doubtful; see the notes after them.", "values": {"refractive_index_at_long_wavelengths": 2.47, "electronic_permittivity": 6.08, "refractive_index_at_589_nm": 3.03, "refractive_index_at_589_nm_by_polarisation": {"across c": 3.08, "along c": 2.93}, "birefringence_at_long_wavelengths": 0.031, "birefringence_at_589_nm": 0.152, "abbe_number": null, "onset_of_direct_absorption_at_1_per_μm_eV": 2.27, "onset_above_band_gap_eV": 0.3, "onset_of_direct_absorption_at_10_per_μm_eV": 2.39, "direct_absorption_at_589_nm_per_μm": 0, "efficiency_of_an_ideal_solar_cell_0.5_μm_thick_by_direct_absorption_percent": 14.9}, "structure": {"cell": {"a": 4.68, "c": 9.326}, "sites": [["Cu", "2a", 0, 0, 0], ["In", "2a", 0, 0, 0.3312], ["Te", "2a", 0, 0, 0.6653], ["O", "4c", 0.1809, 0.1809, 0.8282], ["O", "4c", 0.1983, 0.1983, 0.5132], ["O", "4c", 0.2072, 0.2072, 0.1583]], "relaxed_in": "r²SCAN", "starting_structure": "a calculated one from the Alexandria database"}, "ground_state": {"method": "r²SCAN", "program": "dft", "energy_above_hull_meV_per_atom": 61, "magnetic_order": "antiferromagnetic"}, "notes_on_the_results": {"notes": ["Every transition is moved up by 1.29 eV, which makes the least direct gap 2.17 eV, as in HSE06. The band gap in HSE06 is 1.98 eV, and without phonons nothing is absorbed between the two.", "The transition across r²SCAN's least direct gap is forbidden or nearly so: its Kane energy 2|p|²/m is under 0.01 eV. The first transition at that point whose mean Kane energy is 1 eV or more lies 2.08 eV higher.", "The polarisations' onsets lie close together: their spread, from where one reaches 1 per μm to where all do, is 0.03 eV.", "Up to 9 eV, the mean ε₂, smoothed by 0.1 eV, has a peak of 9.4 at 2.8 eV.", "The mean index rises by 0.6313 from 656 to 486 nm, for an Abbe number of 3.2, which doesn't count, since the crystal absorbs at or near those wavelengths.", "Sunlight (AM1.5G) offers 15.0 mA/cm² above the band gap of 1.98 eV, of which a film 500 nm thick on a mirror, with no reflection at its front, absorbs 9.7 by direct transitions. With only the radiative loss of a perfect absorber with that gap, a film's efficiency would be 14.9%. That is as uncertain as the absorption near the edge.", "The shift exceeds the gap that it corrects, so the strength of the absorption near the edge is uncertain. Where that absorption is strong, the index is uncertain too, even at long wavelengths. In a magnet one shift for all transitions is crude, and those within an ion's own shell, which colour many such crystals, are missing. If p, d or f levels of Te form a band edge, spin–orbit coupling mixes them, which can brighten a weak or forbidden transition, though not one that parity forbids.", "The order of its spins splits polarisations that the given structure makes alike, so the spread of the onsets is unsure, and the birefringence may owe something to that order.", "The remaining notes are on the crystal's structure and ground state.", "Without a U, the gap in r²SCAN of a compound with moments on an open d shell can be several times too narrow."]}, "run_times": {"this_property": ["HSE06 single point with band energies (36 atoms, 45 k-points, bands at 10 k-points, spin-polarised): 2.6 min on 32 vCPUs (AMD EPYC).", "r²SCAN single point with independent-particle optics (36 atoms, 90 k-points, 45-point k-mesh for the optics, 263 bands, k·p interpolation between the k-points, spin-polarised): 1.9 min on 16 vCPUs (AMD EPYC).", "r²SCAN single point with independent-particle optics (36 atoms, 90 k-points, 1 k-point for the optics, 45 empty bands, spin-polarised): 87 s on 16 vCPUs (AMD EPYC).", "Together these used 2.3 vCPU-hours."]}}